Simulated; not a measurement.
{"formula": "NbS4", "space_group": "C2/c", "property": "spin–orbit splittings at the band edges", "method": {"name": "r²SCAN with spin–orbit coupling", "program": "dft", "known_error": "In our tests on 11 semiconductors with no atom heavier than tellurium, r²SCAN's split-off energies were typically 5% under the measured ones (in Carrier and Wei, arXiv:cond-mat/0403409), while its gaps are usually too narrow, and its spin splittings have had only one test against measurement (Sakano et al., arXiv:1205.3005)."}, "notes": ["The bands, and so the gap, were made self-consistent with spin–orbit coupling, with no atom moved.", "The crystal has an inversion, which with time reversal keeps every level twofold, so no band's spins are split.", "Coordinates of k are in the reciprocal axes of the conventional cell."], "caution": "The crystal's structure or ground state is in some doubt; see the notes after the results.", "structure": {"cell": {"a": 13.258, "b": 10.489, "c": 7.012, "beta": 112.76}, "sites": [["Nb", "8f", 0.133, 0.2516, 0.3828], ["S", "8f", 0.0114, 0.1539, 0.0191], ["S", "8f", 0.0301, 0.3488, 0.0362], ["S", "8f", 0.2264, 0.3098, 0.7564], ["S", "8f", 0.2474, 0.4407, 0.5559]], "relaxed_in": "r²SCAN+rVV10", "starting_structure": "a guess, made by putting other elements into another crystal's structure, and relaxing or resizing it with learned potentials"}, "values": {"r²SCAN_gap_without_the_coupling_eV": 1.11, "r²SCAN_gap_with_the_coupling_eV": 1.11, "valence_top_at": "near k = (0.3, 0, −0.32)", "conduction_bottom_at": "zone-boundary point k = (1, 0, 0)", "valence_spin_splitting_meV": 0, "valence_spin_splitting_coefficient_α_eV_Å": 0, "conduction_spin_splitting_meV": 0, "conduction_spin_splitting_coefficient_α_eV_Å": 0}, "ground_state": {"method": "r²SCAN+rVV10", "program": "dft", "energy_above_hull_meV_per_atom": 16, "magnetic_order": "none"}, "notes_on_the_results": {"notes": ["Without the coupling, neither edge is a threefold level that lies clear of the other bands, so no split-off energy is given.", "The remaining notes are on the crystal's structure and ground state.", "Learned potentials relaxed some other structures of this formula and put them higher, and DFT didn't calculate them, so one may still be lower.", "At its size, the gap in r²SCAN+rVV10 is typically 20 to 40% too narrow, by our tests, and can be under half the real one."]}, "run_times": {"this_property": ["r²SCAN single point (20 atoms, 24 k-points): 8 s on 4 vCPUs (AMD EPYC).", "r²SCAN single point (20 atoms, 96 k-points): 8 s on 16 vCPUs (AMD EPYC).", "r²SCAN single point with band energies, 2 runs (20 atoms, 24 k-points): 7 s (bands at 54 k-points) and 9 s (bands at 68 k-points) on 16 vCPUs (AMD EPYC).", "r²SCAN single point with band energies (20 atoms, 24 k-points, bands at 15 k-points): 15 s on 4 vCPUs (AMD EPYC).", "r²SCAN+SOC single point with band energies (20 atoms, 24 k-points, with a search for the band edges): 12 min on 16 vCPUs (AMD EPYC).", "Together these used 3.5 vCPU-hours."]}}